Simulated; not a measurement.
{"property": "how strain changes a hop's barrier", "host": "orthorhombic Si2N2O", "formula": "Si2N2O", "defect": "an interstitial Pd", "symbol": "Pd_i", "method": "Plane-wave PAW DFT, in a supercell of 160 sites with one k-point away from Γ, Gaussian smearing of 0.01 eV and no symmetry, at 0 K and without vibrations, dispersion or spin–orbit coupling. The starts are the lowest form and the highest saddle of the lowest path for long-range travel that a search with elastic bands had found in r²SCAN, without strain and with an older build. r²SCAN relaxed the atoms to 0.005 eV/Å without strain, and to 0.01 at each strain of the series. The saddle, to twice those forces, came from a minimum-mode search that tested its curvature and order once but not its ends, and was mostly followed by relaxations across that mode and our own Newton steps along it. HSE06 and PBEsol each moved the atoms again, without strain. Each method has its own lattice and elastic constants, and its cutoff's middle is 570 eV in r²SCAN, 510 eV in HSE06 and 510 eV in PBEsol. Each relaxed cell was searched for lower electronic states, with an open shell's net spin held. A strained one starts from the unstrained structure and magnetic order, so another form may come lower under strain. Dipoles come from the stress less the perfect supercell's, averaged over the defect's own symmetry. Charged formation energies have Kumagai and Oba's correction, with r²SCAN's static permittivity and its slope in the strain. Their dipoles take the band edge's own slope, in place of the program's estimated offset. A barrier is a plain difference of energies.", "known_error": "This kind missed its check against measurements. The main methods missed five measured migration volumes, all small, by 93% of their mean size on average. Only one was in a host with a gap, germanium, where r²SCAN has the right sign but over twice the size. No saddle's anisotropy was checked. A migration volume can depend on the supercell's size, mostly in oxides and Ge. In r²SCAN a larger supercell changed 13 of 77 migration volumes by over 10% and 0.5 Å³, with a median of 19% among those. Ten of them were among the 32 in oxides, and two among the five in Ge.", "definitions": "Strain and stress are positive in tension. The conventional cell's a lies along x and its b in the plane of x and y, and tensors are listed as xx, yy, zz, yz, xz and xy. The elastic dipole is minus the formation energy's slope in the strain, with the atoms' chemical potentials fixed. The relaxation volume is that energy's slope in the pressure, where 1 Å³ is 6.24 meV/GPa. It's the crystal's change of volume at a fixed number of sites. An atom's listed neighbours are only its nearest, and may leave out bonds that are over about a tenth longer. A charged defect's values depend on where its electrons go, and have the Fermi level tied to the valence band's top unless they name the conduction band. Where a strain splits either edge, dipoles and slopes take its mean. The barrier is the saddle's energy over the lowest form's, which needn't lie beside it, and leaves out the defect's formation. The migration dipole is the saddle's less the mean over the lowest form's orientations, and a positive migration volume means that pressure raises the barrier. Under biaxial strain the crystal is a film on the named plane with a free face, and under uniaxial stress a bar along the named direction with free sides, both by linear elasticity.", "notes": ["Another saddle on the path lay within 0.15 eV of this one, and could become the highest under strain.", "Another form lay within 0.15 eV of the lowest, and could fall below it under strain.", "This charge needn't be the stable one at a given Fermi level.", "Without strain, one such path runs only along one line, or any equivalent one, and the search found none as low that spreads further.", "All the methods share a supercell and k-point that needn't have the host's symmetry. Where an unpaired electron has nearly equal orbitals to choose from, that can pick one or turn the dipole."], "host_crystal": {"space_group": "Cmc2_1", "a_b_c_Å": {"r²SCAN": [8.885, 5.501, 4.856], "HSE06": [8.887, 5.506, 4.857], "PBEsol": [8.92, 5.517, 4.864]}, "volume_per_atom_Å3": {"r²SCAN": 11.87, "HSE06": 11.88, "PBEsol": 11.97}, "bulk_modulus_GPa": {"r²SCAN": 134, "HSE06": 143, "PBEsol": 123}, "elastic_constants_in_r²SCAN_GPa": {"C11": 322, "C12": 78, "C13": 51, "C22": 245, "C23": 31, "C33": 338, "C44": 144, "C55": 64, "C66": 79}, "band_gap_eV": {"r²SCAN": 5.63, "HSE06": 6.59, "PBEsol": 4.95}, "gap_under_pressure_meV_per_GPa": {"r²SCAN": 66.4, "HSE06": 57.8, "PBEsol": 64.8}}, "lowest_form": {"charge": 1, "net_spin_μB": 1, "structure_in_r²SCAN": {"point_group_within_0.04_Å": "1", "in_words": "One Pd lies between the sites, with 1 N at 2.25 Å, 1 O at 2.27 Å, 2 N at 2.49 to 2.56 Å, 1 Si at 2.67 Å and 1 O at 2.68 Å. The largest moments, in μB, are 0.72 on Pd.", "nearest_atoms_Å": ["Pd 0.00 0.00 0.00", "N 1.63 -1.49 -0.38", "O -0.30 2.24 0.14", "N 2.14 1.23 -0.38", "N -2.09 -1.43 -0.37", "Si 2.63 -0.26 0.40", "O -0.25 -1.09 -2.43"]}, "Bader_charges_and_volumes_in_r²SCAN": "Pd +0.50 e and 18.2 Å³; the perfect host's N -2.41 e and 17.5 Å³; the perfect host's O -1.70 e and 17.9 Å³; the perfect host's Si +3.26 e and 3.0 Å³", "elastic_dipole_eV": {"r²SCAN": [-2.2, 2.2, 0.8, 1.6, 0.5, -1.4], "HSE06": [-2.0, 2.5, 0.7, 1.6, 0.5, -1.4], "PBEsol": [-3.9, -0.1, -0.2, 1.4, 0.6, -1.4]}, "relaxation_volume_Å3": {"r²SCAN": 0.7, "HSE06": 0.8, "PBEsol": -1.5}, "relaxation_volume_with_the_Fermi_level_at_the_conduction_band_Å3": {"r²SCAN": 11.4, "HSE06": 10.1, "PBEsol": 8.9}}, "saddle": {"charge": 1, "net_spin_μB": 1, "structure_in_r²SCAN": {"point_group_within_0.04_Å": "1", "in_words": "One Pd lies between the sites, with 1 O at 2.13 Å, 1 O at 2.32 Å and 1 N at 2.38 Å. The largest moments, in μB, are 0.73 on Pd.", "nearest_atoms_Å": ["Pd 0.00 0.00 0.00", "O 0.16 -2.00 0.72", "O 0.11 1.46 -1.81", "N -2.21 -0.88 0.10"]}, "Bader_charges_and_volumes_in_r²SCAN": "Pd +0.52 e and 19.0 Å³", "elastic_dipole_eV": {"r²SCAN": [0.5, 8.7, 4.4, -2.5, 0.0, -1.0], "HSE06": [0.4, 8.4, 4.3, -2.4, 0.1, -1.1], "PBEsol": [-1.1, 6.7, 3.8, -1.9, 0.0, -1.0]}, "relaxation_volume_Å3": {"r²SCAN": 6.2, "HSE06": 5.6, "PBEsol": 4.8}, "relaxation_volume_with_the_Fermi_level_at_the_conduction_band_Å3": {"r²SCAN": 16.9, "HSE06": 14.8, "PBEsol": 15.2}}, "hop": {"largest_moves_between_its_ends": "Pd by (0.3, -0.7, -1.1) Å", "barrier_eV": {"r²SCAN": 0.33, "HSE06": 0.29, "PBEsol": 0.37}, "migration_dipole_eV": {"r²SCAN": [2.7, 6.5, 3.7, -2.5, 0.0, -1.0], "HSE06": [2.4, 5.9, 3.6, -2.4, 0.1, -1.1], "PBEsol": [2.7, 6.7, 4.0, -1.9, 0.0, -1.0]}, "migration_volume_Å3": {"r²SCAN": 5.5, "HSE06": 4.7, "PBEsol": 6.2}, "slopes_of_the_barrier": {"meV_per_%_of_biaxial_strain": {"(0 0 1)": {"r²SCAN": -83, "HSE06": -72, "PBEsol": -85}}, "meV_per_%_of_strain_under_uniaxial_stress": {"[1 0 0]": {"r²SCAN": -3, "HSE06": 1, "PBEsol": -2}}}, "classical_rates_with_an_assumed_prefactor_of_1e13_per_s": {"at_400_°C": {"log10_of_hops_per_s": {"r²SCAN": 10.5, "HSE06": 10.9, "PBEsol": 10.3}, "factor_at_1_GPa_of_pressure": {"r²SCAN": 0.55, "HSE06": 0.6, "PBEsol": 0.51}, "range_of_the_methods_in_decades": 0.6}}}, "agreement_of_the_methods": "Each of the defect's volumes and slopes has 3 methods. Of the 6 that aren't close to zero, they differ on the sign of 1 (the volume of the lowest form), and their range is a median 23% of the largest size.", "series_in_r²SCAN": {"hydrostatic_pressure": {"volume_change_%": [-1.5, 0.0, 1.5], "pressure_GPa": [1.95, 0.0, -2.08], "lowest_form": {"mean_distance_from_Pd_to_its_2_nearest_N_Å": [2.373, 2.369, 2.366]}, "saddle": {"mean_distance_from_Pd_to_its_2_nearest_O_Å": [2.205, 2.227, 2.25]}, "barrier_eV": [0.402, 0.329, 0.265]}, "biaxial_strain_on_(0 0 1)": {"strain_%": [-2.0, -1.0, 0.0, 1.0, 2.0], "stress_GPa": [-6.44, -3.37, 0.0, 3.68, 7.53], "volume_change_per_unit_strain": 1.76, "lowest_form": {"mean_distance_from_Pd_to_its_2_nearest_N_Å": [2.375, 2.371, 2.369, 2.368, 2.367]}, "saddle": {"mean_distance_from_Pd_to_its_2_nearest_O_Å": [2.173, 2.2, 2.227, 2.253, 2.276]}, "barrier_eV": [0.525, 0.42, 0.329, 0.256, 0.2]}, "uniaxial_stress_along_[1 0 0]": {"strain_%": [-1.0, 0.0, 1.0], "stress_GPa": [-2.91, 0.0, 2.94], "volume_change_per_unit_strain": 0.57, "lowest_form": {"mean_distance_from_Pd_to_its_2_nearest_N_Å": [2.367, 2.369, 2.372]}, "saddle": {"mean_distance_from_Pd_to_its_2_nearest_O_Å": [2.227, 2.227, 2.227]}, "barrier_eV": [0.334, 0.329, 0.327]}}, "run_times": ["r²SCAN relaxation and search for lower states of the perfect supercell, in the DFT code (160 atoms): 101 s on 8 vCPUs (AMD EPYC).", "r²SCAN relaxation and search for lower states, in the DFT code (161 atoms): 265 s on 8 vCPUs (AMD EPYC 9755).", "r²SCAN relaxations and searches for lower states under strain of the perfect supercell, in the DFT code, 3 runs (160 atoms): 156 to 574 s each on 8 vCPUs (AMD EPYC).", "r²SCAN relaxations and searches for lower states under strain, in the DFT code (161 atoms): 2,462 s on 8 vCPUs (AMD EPYC 9755).", "r²SCAN saddle search and search for lower states, in the DFT code (161 atoms): 2,301 s on 8 vCPUs (AMD EPYC 9755).", "r²SCAN saddle searches and searches for lower states under strain, in the DFT code (161 atoms): 5,005 s on 8 vCPUs (AMD EPYC 9755).", "HSE06 relaxation and search for lower states of the perfect supercell, in the DFT code (160 atoms): 24 s on one H200.", "HSE06 relaxation and search for lower states, in the DFT code (161 atoms): 29 s on one H100.", "HSE06 saddle search and search for lower states, in the DFT code (161 atoms): 45 s on one H100.", "PBEsol relaxation and search for lower states of the perfect supercell, in the DFT code (160 atoms): 53 s on 8 vCPUs (AMD EPYC).", "PBEsol relaxation and search for lower states, in the DFT code (161 atoms): 196 s on 8 vCPUs (AMD EPYC 9755).", "PBEsol saddle search and search for lower states, in the DFT code (161 atoms): 349 s on 8 vCPUs (AMD EPYC 9755)."]}